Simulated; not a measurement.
{"formula": "CsAg2CeCl6", "space_group": "R-3", "property": "refractive index and optical absorption", "method": {"name": "r²SCAN+U by independent particles, moved to HSE06's gap, without excitons, local fields, phonons or spin–orbit coupling", "program": "dft", "known_error": "We have no test on magnets, and in our tests on 54 other crystals with direct gaps over 1.2 eV, it missed the refractive index measured below the gap by 3% on average."}, "notes": ["Spin–orbit coupling, which is left out, splits a partly filled f shell, and may change the gap and this spectrum markedly.", "The onsets share the error of HSE06's gap. We have no test on such magnets, and in our tests on 44 magnetic insulators of 3d metals HSE06 missed the measured gap by 0.7 eV on average.", "Coordinates of k are in the reciprocal axes of the conventional cell.", "The remaining notes are on the crystal's structure and ground state.", "In our tests on UO₂, CeO₂ and CeF₃, the gap in r²SCAN+U was about 1 to 3 eV too narrow (against the measured gaps in Chen and Kaltsoyannis, J. Phys. Chem. C 126, 11426, 2022; Lukens et al., Chemical Science, 2023; and Itoh et al., Journal of Luminescence, 2009).", "r²SCAN+U can choose the wrong magnetic order, or give one to a crystal that really has none."], "caution": "Some of these results are doubtful; see the notes after them.", "values": {"refractive_index_at_long_wavelengths": 1.62, "electronic_permittivity": 2.61, "refractive_index_at_589_nm": 1.63, "refractive_index_at_589_nm_by_polarisation": {"across c": 1.64, "along c": 1.62}, "birefringence_at_long_wavelengths": 0.018, "birefringence_at_589_nm": 0.02, "abbe_number": 51, "onset_of_direct_absorption_at_1_per_μm_eV": 5.33, "onset_above_band_gap_eV": 0.81, "onset_of_direct_absorption_at_10_per_μm_eV": 6.08, "direct_absorption_at_589_nm_per_μm": 0, "efficiency_of_an_ideal_solar_cell_0.5_μm_thick_by_direct_absorption_percent": 0.0}, "structure": {"cell": {"a": 6.907, "c": 25.223}, "sites": [["Cs", "3a", 0, 0, 0], ["Ag", "6c", 0, 0, 0.1694], ["Ce", "3b", 0, 0, 0.5], ["Cl", "18f", -0.0021, 0.3319, 0.4382]], "relaxed_in": "r²SCAN+U (U = 1 eV on Ce)", "starting_structure": "a calculated one from the Alexandria database"}, "ground_state": {"method": "r²SCAN+U", "program": "dft", "energy_above_hull_meV_per_atom": 32, "magnetic_order": "ferromagnetic", "kind_of_order_is_decided_in_this_method": false}, "notes_on_the_results": {"notes": ["Every transition is moved up by 2.34 eV, which makes the least direct gap 4.52 eV, as in HSE06. That is also its band gap.", "The transition across r²SCAN+U's least direct gap, at the zone-boundary point k = (0.5, 0, 0.5), is forbidden or nearly so: its Kane energy 2|p|²/m is under 0.01 eV. No transition at that point up to 3.0 eV higher has a mean Kane energy of 1 eV.", "Direct absorption that is under 1 per μm, but can still matter in a thick piece, begins at the least direct gap of 4.52 eV.", "The polarisations' onsets lie close together: their spread, from where one reaches 1 per μm to where all do, is 0.01 eV.", "Up to 12 eV, the mean ε₂, smoothed by 0.1 eV, has 6 peaks, of which the lowest in energy and the most prominent are 0.19 at 5.4 eV, 3.4 at 9.1 eV, 3.5 at 9.8 eV and 3.4 at 11.2 eV.", "The shift exceeds the gap that it corrects, so the strength of the absorption near the edge is uncertain. Where that absorption is strong, the index is uncertain too, even at long wavelengths. In a magnet one shift for all transitions is crude, and those within an ion's own shell, which colour many such crystals, are missing. r²SCAN+U misplaces the f levels of Ce, so the transitions from or to them are unreliable.", "The remaining notes are on the crystal's structure and ground state.", "The crystal's relaxation moved far from the starting structure.", "The magnetic order is undecided, since the lowest states are too close to rank with confidence."]}, "run_times": {"this_property": ["HSE06 single point with band energies (10 atoms, 25 k-points, bands at 4 k-points, spin-polarised): 3.5 min on 16 vCPUs (Intel Xeon).", "r²SCAN+U single point with independent-particle optics, 2 runs (10 atoms, 128 k-points, spin-polarised): 42 s (1 k-point for the optics, 33 empty bands) and 4.8 min (72 empty bands, k·p interpolation between the k-points) on 16 vCPUs (Intel Xeon).", "Together these used 2.4 vCPU-hours."]}}